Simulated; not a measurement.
{"formula": "Ta", "space_group": "Im-3m", "property": "relaxed structure and ground state", "method": {"name": "revPBE", "program": "dft", "in_general": "The crystal is relaxed with density functional theory in a plane-wave PAW code, using revPBE, a GGA functional, with spin. DFT starts from a learned potential's guess (PET-MAD or PET-OMat) where that lies near the starting structure, and from the starting structure too where the guess goes far. A few collinear magnetic orders are tried wherever a moment survives, and the relaxation keeps the starting symmetry unless such an order lowers it. All this is at 0 K, for perfectly ordered crystals, without zero-point energy, spin–orbit coupling, a Hubbard U or long-range dispersion forces."}, "values": {"volume_Å3_per_atom": 18.52, "density_g_per_cm3": 16.23, "formation_energy_eV_per_atom": 0.0, "band_gap_eV": 0.0, "magnetic_order": "none"}, "structure": {"cell": {"a": 3.333}, "sites": [["Ta", "2a", 0, 0, 0]], "relaxed_in": "revPBE", "starting_structure": "a measured one from the Crystallography Open Database", "before_relaxation": {"space_group": "Im-3m", "cell": {"a": 3.303}, "sites": [["Ta", "2a", 0, 0, 0]]}}, "measured": ["Measured at an unlisted temperature: a = 3.303 Å (Mueller, Scripta Metallurgica, 1977; COD 1541266). The relaxed volume is 2.8% larger."], "notes_on_the_results": {"notes": ["Relaxed Ta: space group Im-3m, 1 atom in the primitive cell, 18.52 Å³ per atom, 16.23 g/cm³", "Neighbours: Ta has 14 Ta (8 at 2.89 and 6 at 3.33 Å).", "Formation energy: 0.000 eV per atom, from bcc Ta (space group Im-3m).", "Magnetism: no moments. No lower state came from starting with parallel or opposed spins.", "Band gap (revPBE): none, so it is a metal. The density of states at the Fermi level, averaged over about 0.1 eV, is 1.33 per eV per atom."]}, "run_times": {"this_calculation": ["revPBE single point, 7 runs: from 1 s (1 atom, 8×8×8 k-mesh, spin-polarised) to 4 s (2 atoms, 2,048 k-points, spin-polarised, light settings) on 4 vCPUs (AMD EPYC), summing to 11 s.", "revPBE relaxation, 2 runs (1 atom): 3 s (17×17×17 k-mesh, 5 steps) and 4 s (23×23×23 k-mesh, 4 steps) on 4 vCPUs (AMD EPYC).", "revPBE single point with band energies (1 atom, 14×14×14 k-mesh, bands at 376 k-points): 1 s on 4 vCPUs (AMD EPYC).", "Together these used 76 vCPU-seconds."]}}